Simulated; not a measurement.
{"formula": "Ca2CoRhO6", "space_group": "P-1", "property": "magnetic ground state among collinear orders", "method": {"name": "r²SCAN", "program": "dft", "known_error": "On oxides and halides that come out as metals without a U in our tests, it told rightly whether a magnet has a net moment or is an antiferromagnet in 25 of 44, and gave moments to 32 of 38 that have no magnetic order. Its competing phases and elements may have used any of our builds. Put on one zero, their energies agreed within 0.13 meV per atom in nine of ten, but about one magnetic run in fifty ended in another state."}, "notes": ["The moments are spins alone, and a site's is that within a sphere whose radius is about 0.4 of its atom's shortest bond. That holds only a third to three quarters of a 4d or 5d ion's spin.", "A label such as O1 counts that element's sites, in the structure's order.", "Without a U, r²SCAN can turn an insulating oxide or halide with moments into a metal.", "r²SCAN can give a metal moments that are too large, or that the real one lacks, and can choose the wrong order."], "caution": "Some of these results are doubtful; see the notes after them.", "values": {"magnetic_order": "ferromagnetic", "kind_of_order_is_decided_in_this_method": true, "net_moment_μB_per_formula_unit": 2.0, "magnetisation_T": 0.22, "site_moments_μB": {"Co": 0.47, "Rh": 0.62, "O1": 0.12, "O2": 0.11, "O3": 0.11}, "spin_polarisation_at_fermi_level_percent": -100, "whole_band_gap_of_the_insulating_spin_eV": 0.72, "list_of_orders": [{"order": "parallel spins", "energy_meV_per_magnetic_atom": 0}, {"order": "spins opposed in none of the Co–Rh pairs at 3.75 Å, half at 3.77 Å and none of the Co–Co pairs at 5.24 Å (0.3 μB on Co)", "energy_meV_per_magnetic_atom": 30}, {"order": "spins opposed in all of the Co–Rh pairs at 3.75 Å, none at 3.77 Å and all of the Co–Co pairs at 5.24 Å (0.7 μB on Co and 0.3 μB on Rh)", "energy_meV_per_magnetic_atom": 34}]}, "structure": {"cell": {"a": 5.244, "b": 5.387, "c": 5.281, "alpha": 120.89, "beta": 118.61, "gamma": 89.69}, "sites": [["Ca", "2i", 0.2574, 0.7618, 0.5134], ["Co", "1a", 0, 0, 0], ["Rh", "1e", 0.5, 0.5, 0], ["O", "2i", 0.1525, 0.6661, 0.9054], ["O", "2i", 0.3165, 0.2167, 0.0429], ["O", "2i", 0.2719, 0.1719, 0.488]], "relaxed_in": "r²SCAN", "starting_structure": "a calculated one from the Alexandria database"}, "ground_state": {"method": "r²SCAN", "program": "dft", "energy_above_hull_meV_per_atom": 89}, "notes_on_the_results": {"notes": ["By their coarse meshes of k-points, the list's energies can be several meV off.", "The polarisation is averaged over about 0.1 eV, and is negative since it favours the minority spin.", "In r²SCAN+U the crystal comes out antiferromagnetic instead.", "The pairs that O bridges at over 140° are Co–O–Rh at 3.75 Å (151°) and 3.77 Å (155°).", "This is the lowest state found from 18 collinear starts. The list's distances and energies, per Co or Rh atom, are from rougher runs with fewer k-points, on the structure relaxed from parallel spins. With the two compared states relaxed and with the full k-points, the best other state (spins opposed in half of the Co–Rh pairs at 3.75 Å, half at 3.77 Å and none of Co–Co at 5.24 Å) lies 19.2 meV per Co or Rh atom higher. The list leaves out further states, from +42 up.", "The best other state, which lay at +45 meV per Co or Rh atom in the rougher runs, has relaxed into a structure that differs from the ground state's by a strain of up to 2.1% and shifts of up to 0.20 Å. A start with parallel spins that is relaxed from there reaches no clearly lower form.", "It is a half-metal, with its gap in the majority spin.", "The ground state leaves out spin–orbit coupling, which is strong on Rh, and can change or remove the moments, and with them the order and any gap."]}}